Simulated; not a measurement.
{"material": "HfO2 with Cd on 6.25% of the cation sites and compensating vacancies on 3.12% of the O sites, stress-free", "wanted": "its permittivity, stiffness and piezoelectric constants", "series": ["HfO2 with 2 X on cation sites and 2 anion vacancies, in a cell of 32 formula units, stress-free: the element X changes", "Fluorite oxides with 2 Cd on cation sites and 2 anion vacancies, in a cell of 32 formula units, stress-free: the host changes", "HfO2 with n Cd on cation sites and n anion vacancies, in a cell of 32 formula units, stress-free: the number n changes"], "method": "Plane-wave PAW DFT in our DFT code, at 0 K, in a neutral periodic cell of 32 formula units, Hf30Cd2O62, with a smooth cutoff centred at 570 eV (510 in HSE06). Structures were searched with the learned potential PET-MAD, and relaxed on the forces of r²SCAN+rVV10. The cations are in one fixed quasi-random arrangement. Vacancies and guest anions are on the lowest sites that a search of each stress-free phase found. The search for the tetragonal phase leans against forms in which Hf and Zr lose their eighth bond, so such a form can lie lower. The cell's edges are relaxed and its angles held, but for the monoclinic one. Values in r²SCAN, PBEsol, LDA and HSE06 are each relaxed again in that functional, on its own lattice. Gaps are between the last filled and the first empty level on four k-points that include Γ, after a search for lower electronic states. Optical permittivities and Born charges are by perturbation theory, on k-points that our DFT code refines. The ions' harmonic response, the stiffness and the Berry phases are by finite differences on the k-point (¼, ¼, ¼), and in HSE06 on those four points.", "definitions": "Permittivities are relative and at fixed strain, stiffnesses are at fixed field, and piezoelectric constants are the proper ones. All are those of one domain, with no part from moving walls, hopping defects or a change of phase. Axes 1, 2 and 3 are x, y and z, which lie along or near each cell's a, b and c. In the polar phase a is the long axis, and c points along the polarisation as counted from the fluorite structure. The tetragonal phase has a cell like the fluorite's, and its fourfold axis is that of its largest shift, which is usually a. d33f is along c, with the plane across it clamped. A mean is a third of the trace. The effective polar frequency is that at which one vibration with all the Born charges' strength would give the ions' part of the permittivity. The shifts are means along axis 3, for a field or a strain along it, and linearity is tested only there. Coordinations are Hoppe's effective ones.", "known_errors": ["Mean errors of r²SCAN+rVV10 against measurements at room temperature, with marks that were set beforehand: monoclinic and polar fluorites' static permittivity, 17% on 4 values (mark 25%); bulk yttria-stabilised zirconia's static permittivity, 21% on 4 values (mark 20%) and 44% on 1 change with doping, which misses; doped tetragonal and cubic films' static permittivity, 41% on 6 values (mark 25%), which misses; yttria-stabilised zirconia's optical permittivity, 9% on 1 value (mark 10%).", "For HfO2 and its alloys alone, the sizes were off by these amounts: static permittivity −31 to +145% (8 values).", "For ZrO2 and its alloys alone, the sizes were off by these amounts: static permittivity −11 to +27% (6 values); optical permittivity +9% (1 value).", "Laboratories differ by up to about half on these permittivities. Stiffnesses, piezoelectric constants, strained films and uncompensated vacancies weren't checked against measurements.", "Against denser k-meshes, in one or two doped cells, the semilocal permittivities, stiffnesses and e33 moved by 0.2% at most, and the shears' e by under 2%, but the one k-point splits tetragonal HfO2's two equal principal values by up to 6%.", "In 16 polar cells VASP, along our DFT code's patterns of shifts, differed on average by 2.9% in the ions' part of ε33, 3.7% in e33 and 0.6% in C33.", "In 3 doped hafnias, the standard deviation between two or three quasi-random arrangements was 0 to 2% in the monoclinic phase's mean static permittivity, 1 to 5% in the polar one's, 18 to 39% in the tetragonal one's and 7 to 43% in e33.", "In 5 doped zirconias, the standard deviation between two or three quasi-random arrangements was 0 to 1% in the monoclinic phase's mean static permittivity, 1 to 10% in the polar one's, 2 to 7% in the tetragonal one's and 3 to 32% in e33."], "doubts": ["Some of these results are doubtful; see the notes after them."], "phases": {"polar orthorhombic (Pca2₁)": {"mean_static_permittivity": {"r²SCAN+rVV10": 20.5, "r²SCAN": 21.1, "PBEsol": 21.8, "LDA": 20.7, "HSE06": 20.4}, "static_permittivity_11_22_33": {"r²SCAN+rVV10": [18.7, 21.3, 21.4], "r²SCAN": [19.2, 22.1, 22.0], "PBEsol": [20.0, 23.1, 22.4], "LDA": [19.0, 21.9, 21.3], "HSE06": [18.5, 21.2, 21.5]}, "mean_optical_permittivity": {"r²SCAN+rVV10": 4.69, "r²SCAN": 4.66, "PBEsol": 5.1, "LDA": 5.12, "HSE06": 4.36}, "e33_C_per_m2": {"r²SCAN+rVV10": -1.14, "r²SCAN": -1.0, "PBEsol": -1.07, "LDA": -1.22, "HSE06": -1.0}, "e31_C_per_m2": {"r²SCAN+rVV10": -1.18, "r²SCAN": -1.42, "PBEsol": -1.18, "LDA": -0.92, "HSE06": -1.46}, "e32_C_per_m2": {"r²SCAN+rVV10": -1.36, "r²SCAN": -1.35, "PBEsol": -1.31, "LDA": -1.29, "HSE06": -1.32}, "e15_C_per_m2": {"r²SCAN+rVV10": -0.13, "r²SCAN": -0.2, "PBEsol": -0.13, "LDA": -0.06, "HSE06": -0.22}, "e24_C_per_m2": {"r²SCAN+rVV10": 0.52, "r²SCAN": 0.5, "PBEsol": 0.54, "LDA": 0.58, "HSE06": 0.43}, "d33_pm_per_V": {"r²SCAN+rVV10": -1.6, "r²SCAN": -1.0, "PBEsol": -1.5, "LDA": -2.1, "HSE06": -1.0}, "d31_pm_per_V": {"r²SCAN+rVV10": -1.7, "r²SCAN": -2.8, "PBEsol": -1.8, "LDA": -0.6, "HSE06": -3.1}, "d32_pm_per_V": {"r²SCAN+rVV10": -2.4, "r²SCAN": -2.2, "PBEsol": -2.4, "LDA": -2.4, "HSE06": -2.0}, "d15_pm_per_V": {"r²SCAN+rVV10": -1.6, "r²SCAN": -2.5, "PBEsol": -1.7, "LDA": -0.6, "HSE06": -2.8}, "d24_pm_per_V": {"r²SCAN+rVV10": 6.0, "r²SCAN": 5.9, "PBEsol": 6.8, "LDA": 6.9, "HSE06": 4.9}, "d33f_pm_per_V": {"r²SCAN+rVV10": -2.97, "r²SCAN": -2.61, "PBEsol": -2.94, "LDA": -3.2, "HSE06": -2.56}, "C11_C22_C33_GPa": {"r²SCAN+rVV10": [377, 375, 382], "r²SCAN": [357, 374, 383], "PBEsol": [357, 358, 364], "LDA": [390, 375, 380], "HSE06": [350, 381, 388]}, "C23_C13_C12_GPa": {"r²SCAN+rVV10": [130, 122, 149], "r²SCAN": [129, 114, 139], "PBEsol": [126, 119, 143], "LDA": [135, 135, 161], "HSE06": [129, 109, 136]}, "C44_C55_C66_GPa": {"r²SCAN+rVV10": [86, 84, 118], "r²SCAN": [85, 79, 113], "PBEsol": [79, 78, 110], "LDA": [83, 86, 119], "HSE06": [87, 77, 112]}, "Hill_bulk_and_shear_moduli_GPa": {"r²SCAN+rVV10": [215, 105], "r²SCAN": [208, 102], "PBEsol": [206, 98], "LDA": [223, 104], "HSE06": [207, 103]}, "gap_eV": {"r²SCAN+rVV10": 3.54, "r²SCAN": 3.62, "PBEsol": 3.13, "LDA": 3.1, "HSE06": 4.72}, "lattice_constants_A": {"r²SCAN+rVV10": [5.234, 5.015, 5.082], "r²SCAN": [5.25, 5.028, 5.098], "PBEsol": [5.232, 5.015, 5.081], "LDA": [5.184, 4.974, 5.037], "HSE06": [5.249, 5.034, 5.1]}, "what_explains_them_in_r²SCAN+rVV10": {"volume_per_cation_site_A3": 33.35, "density_g_per_cm3": 10.224, "by_element": {"Cd": {"coordination": 5.5, "bond_A": 2.274, "bader_charge_e": 1.32, "mean_born_charge_e": 2.45, "shift_against_O_pm_per_MV_per_cm": 0.75, "shift_against_O_pm_per_percent_of_strain": -1.71}, "Hf": {"coordination": 6.6, "bond_A": 2.125, "bader_charge_e": 2.72, "mean_born_charge_e": 5.16, "shift_against_O_pm_per_MV_per_cm": 0.71, "shift_against_O_pm_per_percent_of_strain": -0.87}, "O": {"coordination": 3.4, "bond_A": 2.128, "bader_charge_e": -1.36, "mean_born_charge_e": -2.57}}, "largest_shear_stress_that_the_held_shape_leaves_GPa": 0.2, "anions'_mean_polar_shift_A": 0.275, "vacancies'_and_guest_anions'_sites": [{"what": "anion vacancy", "bonded_sites": ["Cd", "Hf", "Hf"], "nearest_dopant_A": 2.0, "nearest_vacancy_A": 6.9}, {"what": "anion vacancy", "bonded_sites": ["Cd", "Hf", "Hf"], "nearest_dopant_A": 2.0, "nearest_vacancy_A": 6.9}], "effective_polar_frequency_per_cm": 307, "ions'_part_of_the_permittivity_33": {"linear": 16.8, "between fields of ±1 MV/cm": 16.8}, "with_the_ions_clamped": {"e33_C_per_m2": 0.55, "C33_GPa": 430}, "ions'_part_of_e33_C_per_m2": {"linear": -1.68, "between strains of ±0.5%": -1.69}}}, "tetragonal (P4₂/nmc)": {"mean_static_permittivity": {"r²SCAN+rVV10": 26.4, "r²SCAN": 27.9, "PBEsol": 28.0, "LDA": 26.5, "HSE06": 27.8}, "static_permittivity's_principal_values": {"r²SCAN+rVV10": [23.3, 26.7, 29.1], "r²SCAN": [24.2, 28.2, 31.5], "PBEsol": [24.7, 28.2, 30.9], "LDA": [23.3, 27.0, 29.3], "HSE06": [23.5, 27.8, 32.2]}, "mean_optical_permittivity": {"r²SCAN+rVV10": 4.7, "r²SCAN": 4.67, "PBEsol": 5.11, "LDA": 5.13, "HSE06": 4.38}, "Hill_bulk_and_shear_moduli_GPa": {"r²SCAN+rVV10": [224, 88]}, "gap_eV": {"r²SCAN+rVV10": 4.07, "r²SCAN": 4.09, "PBEsol": 3.53, "LDA": 3.59, "HSE06": 5.15}, "lattice_constants_A": {"r²SCAN+rVV10": [5.129, 5.087, 5.088], "r²SCAN": [5.145, 5.1, 5.101], "PBEsol": [5.127, 5.086, 5.087], "LDA": [5.079, 5.041, 5.042], "HSE06": [5.147, 5.099, 5.1]}, "share_of_Hf_and_Zr_with_eight_bonds_of_those_that_vacancies_allow": {"r²SCAN+rVV10": 0.36, "r²SCAN": 0.31, "PBEsol": 0.36, "LDA": 0.4, "HSE06": 0.4}, "what_explains_them_in_r²SCAN+rVV10": {"volume_per_cation_site_A3": 33.19, "density_g_per_cm3": 10.275, "by_element": {"Cd": {"coordination": 6.3, "bond_A": 2.334, "bader_charge_e": 1.36, "mean_born_charge_e": 2.58, "shift_against_O_pm_per_MV_per_cm": 1.0}, "Hf": {"coordination": 6.7, "bond_A": 2.132, "bader_charge_e": 2.73, "mean_born_charge_e": 5.18, "shift_against_O_pm_per_MV_per_cm": 0.9}, "O": {"coordination": 3.4, "bond_A": 2.139, "bader_charge_e": -1.37, "mean_born_charge_e": -2.59}}, "largest_shear_stress_that_the_held_shape_leaves_GPa": 0.7, "anions'_mean_tetragonal_shift_along_a_b_c_A": [0.21, 0.04, 0.08], "vacancies'_and_guest_anions'_sites": [{"what": "anion vacancy", "bonded_sites": ["Cd", "Hf", "Hf", "Hf"], "nearest_dopant_A": 2.1, "nearest_vacancy_A": 3.3}, {"what": "anion vacancy", "bonded_sites": ["Cd", "Hf", "Hf", "Hf"], "nearest_dopant_A": 2.1, "nearest_vacancy_A": 3.3}], "effective_polar_frequency_per_cm": 263, "ions'_part_of_the_permittivity_33": {"linear": 22.9, "between fields of ±1 MV/cm": 23.0}}}, "monoclinic (P2₁/c)": {"mean_static_permittivity": {"r²SCAN+rVV10": 17.0, "r²SCAN": 17.4, "PBEsol": 17.9, "LDA": 17.1, "HSE06": 16.9}, "static_permittivity's_principal_values": {"r²SCAN+rVV10": [14.6, 17.7, 18.7], "r²SCAN": [14.9, 18.1, 19.2], "PBEsol": [15.4, 18.7, 19.8], "LDA": [14.6, 17.8, 18.8], "HSE06": [14.7, 17.4, 18.5]}, "mean_optical_permittivity": {"r²SCAN+rVV10": 4.51, "r²SCAN": 4.49, "PBEsol": 4.89, "LDA": 4.92, "HSE06": 4.2}, "Hill_bulk_and_shear_moduli_GPa": {"r²SCAN+rVV10": [207, 94]}, "gap_eV": {"r²SCAN+rVV10": 3.63, "r²SCAN": 3.71, "PBEsol": 3.22, "LDA": 3.16, "HSE06": 4.83}, "lattice_constants_A": {"r²SCAN+rVV10": [5.296, 5.117, 5.161], "r²SCAN": [5.317, 5.135, 5.167], "PBEsol": [5.296, 5.118, 5.162], "LDA": [5.244, 5.072, 5.123], "HSE06": [5.319, 5.146, 5.164]}, "what_explains_them_in_r²SCAN+rVV10": {"angles_deg": [90.0, 90.0, 98.8], "volume_per_cation_site_A3": 34.55, "density_g_per_cm3": 9.87, "by_element": {"Cd": {"coordination": 5.7, "bond_A": 2.248, "bader_charge_e": 1.33, "mean_born_charge_e": 2.44, "shift_against_O_pm_per_MV_per_cm": 0.64}, "Hf": {"coordination": 6.6, "bond_A": 2.12, "bader_charge_e": 2.72, "mean_born_charge_e": 5.09, "shift_against_O_pm_per_MV_per_cm": 0.51}, "O": {"coordination": 3.4, "bond_A": 2.126, "bader_charge_e": -1.36, "mean_born_charge_e": -2.54}}, "largest_shear_stress_that_the_held_shape_leaves_GPa": 0.2, "vacancies'_and_guest_anions'_sites": [{"what": "anion vacancy", "bonded_sites": ["Cd", "Hf", "Hf"], "nearest_dopant_A": 2.0, "nearest_vacancy_A": 6.2}, {"what": "anion vacancy", "bonded_sites": ["Cd", "Hf", "Hf"], "nearest_dopant_A": 2.0, "nearest_vacancy_A": 6.2}], "effective_polar_frequency_per_cm": 340, "ions'_part_of_the_permittivity_33": {"linear": 13.1, "between fields of ±1 MV/cm": 13.2}}}}, "changes": {"from": "HfO2, stress-free", "the polar phase's mean static permittivity": {"r²SCAN+rVV10": -0.4, "r²SCAN": -0.5, "PBEsol": -0.5, "LDA": -0.4, "HSE06": -0.4, "methods_agree_on_the_sign": "yes"}, "the polar phase's e33, in C/m²": {"r²SCAN+rVV10": 0.26, "r²SCAN": 0.27, "PBEsol": 0.27, "LDA": 0.25, "HSE06": 0.3, "methods_agree_on_the_sign": "yes"}, "the polar phase's d33 with its plane clamped, in pm/V": {"r²SCAN+rVV10": 0.45, "r²SCAN": 0.49, "PBEsol": 0.48, "LDA": 0.44, "HSE06": 0.55, "methods_agree_on_the_sign": "yes"}, "the tetragonal phase's mean static permittivity": {"r²SCAN+rVV10": -53.2, "r²SCAN": -94.2, "PBEsol": -57.4, "LDA": -29.7, "HSE06": -53.5, "methods_agree_on_the_sign": "yes"}, "the monoclinic phase's mean static permittivity": {"r²SCAN+rVV10": -0.3, "r²SCAN": -0.2, "PBEsol": -0.3, "LDA": -0.4, "HSE06": -0.1, "methods_agree_on_the_sign": "too close to tell"}}, "r²SCAN+rVV10_structure_of_the_polar_phase": {"cell_A": [[10.468, 0.0, 0.0], [0.0, 10.03, 0.0], [0.0, 0.0, 10.165]], "fractional_positions": {"Cd": "0.9850 0.9971 0.9906; 0.7641 0.4933 0.7468", "Hf": "0.9819 0.9897 0.5050; 0.0138 0.7555 0.7525; 0.0176 0.7578 0.2498; 0.9827 0.4844 0.9960; 0.9804 0.4920 0.5034; 0.0148 0.2580 0.7472; 0.0099 0.2662 0.2668; 0.7665 0.9848 0.7462; 0.7710 0.9932 0.2532; 0.7412 0.7657 0.0172; 0.7333 0.7596 0.4967; 0.7672 0.4928 0.2507; 0.7361 0.2565 0.0011; 0.7328 0.2579 0.5026; 0.4837 0.9881 0.9970; 0.4815 0.9933 0.4976; 0.4989 0.7642 0.7390; 0.5150 0.7596 0.2498; 0.4921 0.4917 0.0020; 0.4856 0.4874 0.5018; 0.5207 0.2572 0.7498; 0.5188 0.2573 0.2502; 0.2578 0.9904 0.7530; 0.2639 0.9892 0.2508; 0.2314 0.7564 0.0005; 0.2296 0.7574 0.4990; 0.2680 0.4915 0.7478; 0.2680 0.4903 0.2470; 0.2520 0.2640 0.9906; 0.2346 0.2575 0.4983", "O": "0.8530 0.8373 0.8673; 0.8801 0.8467 0.6233; 0.8689 0.8558 0.3771; 0.8759 0.8447 0.1342; 0.9361 0.5861 0.8240; 0.8166 0.5899 0.5487; 0.9364 0.5862 0.3148; 0.8133 0.5841 0.0625; 0.8845 0.3287 0.8861; 0.8852 0.3459 0.6200; 0.8657 0.3549 0.3774; 0.8868 0.3562 0.1317; 0.9345 0.0786 0.7831; 0.8081 0.0802 0.5592; 0.9366 0.0901 0.3222; 0.8257 0.0979 0.0813; 0.6118 0.8640 0.8754; 0.6264 0.8928 0.6258; 0.6150 0.8948 0.3751; 0.6324 0.9021 0.1260; 0.5708 0.6562 0.5775; 0.6837 0.6639 0.3137; 0.5710 0.6604 0.0697; 0.6177 0.3879 0.8796; 0.6259 0.3881 0.6220; 0.6180 0.3959 0.3744; 0.6367 0.3923 0.1269; 0.6797 0.1464 0.8279; 0.5658 0.1562 0.5722; 0.6827 0.1605 0.3205; 0.5638 0.1571 0.0707; 0.3613 0.8560 0.8726; 0.3752 0.8585 0.6219; 0.3661 0.8530 0.3740; 0.3854 0.8547 0.1218; 0.4499 0.5906 0.8210; 0.3223 0.5937 0.5734; 0.4333 0.5884 0.3179; 0.3172 0.5842 0.0675; 0.3741 0.3584 0.8711; 0.3823 0.3526 0.6240; 0.3667 0.3554 0.3729; 0.3889 0.3552 0.1231; 0.4280 0.0903 0.8223; 0.3138 0.0904 0.5723; 0.4312 0.0907 0.3212; 0.3070 0.0883 0.0692; 0.1179 0.8850 0.8735; 0.1296 0.8942 0.6254; 0.1161 0.8937 0.3777; 0.1380 0.8865 0.1302; 0.1879 0.6579 0.8183; 0.0684 0.6573 0.5727; 0.1854 0.6569 0.3219; 0.0712 0.6475 0.0751; 0.1274 0.3973 0.8755; 0.1358 0.3935 0.6260; 0.1171 0.3984 0.3758; 0.1321 0.3575 0.1222; 0.1742 0.1543 0.8354; 0.0680 0.1618 0.5619; 0.1802 0.1594 0.3142"}}, "notes_on_the_results": {"doubts": ["In every method the tetragonal cell has distorted with the cell's own period, and only 31 to 40% of the Hf and Zr that could have eight bonds keep them. That can halve its permittivity."]}, "run_times": ["one phase's search with PET-MAD, and its r²SCAN+rVV10 relaxations in our DFT code, 2 runs (94 atoms): 1,446 to 1,451 s each on 4 vCPUs (AMD EPYC, Intel Xeon).", "one phase's search with PET-MAD, and its r²SCAN+rVV10 relaxations in our DFT code, 4 runs (94 atoms): 1,013 to 2,665 s each on 8 vCPUs (AMD EPYC).", "r²SCAN+rVV10 relaxations and responses to fields and strains, for 3 phases, in our DFT code (94 atoms): 2,578 s on 16 vCPUs (AMD EPYC).", "the phases relaxed again in r²SCAN, in our DFT code, with steps from PET-MAD (94 atoms): 109 s on 8 vCPUs (AMD EPYC).", "r²SCAN relaxations and responses to fields and strains, for 3 phases, in our DFT code (94 atoms): 1,434 s on 16 vCPUs (AMD EPYC).", "the phases relaxed again in PBEsol, in our DFT code, with steps from PET-MAD (94 atoms): 107 s on 8 vCPUs (AMD EPYC).", "PBEsol relaxations and responses to fields and strains, for 3 phases, in our DFT code (94 atoms): 1,209 s on 16 vCPUs (AMD EPYC).", "the phases relaxed again in LDA, in our DFT code, with steps from PET-MAD (94 atoms): 117 s on 8 vCPUs (AMD EPYC).", "LDA relaxations and responses to fields and strains, for 3 phases, in our DFT code (94 atoms): 988 s on 16 vCPUs (AMD EPYC).", "HSE06 relaxations and responses to fields and strains, for 3 phases, in our DFT code (94 atoms): 458 s on one H200."]}